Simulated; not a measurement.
{"material": "amorphous SiO₂/largely crystalline HfO₂ with an oxide layer of 75% Ho and 25% Gd", "family": "dipole layers between amorphous silica and largely crystalline hafnia", "design": {"dopant": "Ho", "codopant": "Gd", "share": 25}, "added_cations_1e14_per_cm2": {"Gd": 1.81, "Ho": 5.44}, "method": "Learned potentials made this structure. NEP89 quenched the two films, and PET-MAD relaxed them, and then, with every mass set to 25 u, melted the middle of the stack at 5000 K, held it at 3200 K for 4.5 ps, cooled it to 1400 K in 9 ps and then to 100 K, and relaxed it. r²SCAN in VASP at 420 eV (PAW, Γ point, dipole correction) then relaxed it for up to 12 steps, towards 0.12 eV/Å. Atoms tagged 0 stayed where the potentials put them, and those tagged 2 moved as one body. A threshold shift is the vacuum step of a blank, which is the same stack with a layer of HfO₂, less this stack's. The learned potential is poor for open 4f shells, so it melted Y in place of Gd, and only the DFT relaxation tells the two apart. There Gd is trivalent, with its 4f electrons held in the core, so their levels are left out of the gap. The learned potential is poor for open 4f shells, so it melted Y in place of Ho, and only the DFT relaxation tells the two apart. There Ho is trivalent, with its 4f electrons held in the core, so their levels are left out of the gap. Our DFT code has no PAW file of Eu, Gd or Yb with 4f in the core, so VASP calculated these cells. The undoped ones are our DFT code's.", "check_against_measurements": "This method missed its check: for six elements, differences between mean shifts were 0.32 V off, where 0.25 was allowed and predicting no change gives 0.44. That supports a large change's direction, and not its size. The other quantities are unchecked. Measured with Gd alone, in other stacks: about −0.35 V from a cap of unknown dose, though +0.11 V without the gate's silicon overlayer (Caraveo-Frescas et al., Applied Physics Letters, 2012). No measured shift was compared for Ho.", "limits": "There is no silicon channel, gate metal or fixed charge, and the layer was put at the interface by hand. The potentials have no explicit long-range electrostatics. PET-MAD's energies favour large dipoles more than r²SCAN's do, so it probably exaggerates differences between layers. The slab's free faces can set its gap. The melt's height is fixed by an assumed volume for each oxide, which the added thickness mostly repeats.", "note": "This is one small glass. Its step scatters from glass to glass by 0.6 to 1.2 V, depending on the layer, so only the mean of many is a prediction. A state's shares are of its weight inside VASP's PAW spheres, and another division would give other shares.", "caution": "Some of these results are doubtful; see the notes after them.", "zero_of_the_shifts": "The blank only adds HfO₂ to HfO₂, which should shift nothing, yet its vacuum step lies 0.26 ± 0.05 V from that of the stack with no layer, for an unknown cause. So the zero of these shifts is unsure by about that much, and those from the blank were mostly more negative than the measured ones. This layer's mean shift is negative from the blank and positive from the stack with no layer, so the calculation doesn't show which way it moves a threshold.", "threshold_shift_of_all_cells_V": {"mean": -0.245, "standard_error": 0.076, "cells": 127, "mean_from_the_stack_with_no_layer": 0.015}, "r2SCAN": {"vacuum_step_hafnia_less_silica_eV": -0.309, "slab_gap_eV": 4.204, "highest_filled_state_shares": {"Si": 0.0, "O": 0.93, "Hf": 0.05, "Ho": 0.02, "Gd": 0.0}, "lowest_empty_state_shares": {"Si": 0.08, "O": 0.29, "Hf": 0.5, "Ho": 0.09, "Gd": 0.05}, "threshold_shift_V": -0.653, "largest_force_left_eV_per_angstrom": 0.506, "dopants": {"Gd": {"effective_coordination_number": 5.67, "oxygen_bond_angstrom": 2.343, "share_of_its_oxygens_on_Si": 0.75, "share_of_its_oxygens_on_Hf": 0.42}, "Ho": {"effective_coordination_number": 5.11, "oxygen_bond_angstrom": 2.254, "share_of_its_oxygens_on_Si": 0.19, "share_of_its_oxygens_on_Hf": 0.89}}, "Si_O_Si_bridges": 42, "oxygens_on_one_Si": 12, "O_O_bonds": 0}, "structure_from_the_learned_potentials": {"cell_angstrom": [10.5, 10.5, 29.0], "elements": "Si O Si O O Si Si O Si O O O O Si O Si O O O O Si O Si O O Si Si Si O O O O Si O O Si O O O Si O O O Si O Si O O O O O O O Si Si O O O O O O O Si Si Si O Si O O Si O O Hf Hf Hf Hf Hf O O O Hf Hf O Hf Hf O O O O O O Hf O O O O O O Hf Hf O Hf O O O O O O Hf O O O Hf O Hf O Hf Hf O O O O O Hf O Hf O O O O O Hf Hf O Hf Hf O O O O O O O O O Ho O Ho O O O Ho Ho Ho O O Ho O Gd O O O Gd O", "tags": "11110010100100000000010111100001010100101010001010110011000111111111001122212222211122112112121211111212111212122212112122121212122112212111212211111111111111111111", "positions_angstrom": [[7.171, 4.804, 8.92], [4.592, 2.961, 11.758], [5.342, 1.166, 15.644], [1.074, 8.384, 16.462], [0.617, 8.298, 5.604], [5.634, 7.336, 8.284], [5.548, 4.236, 11.307], [6.863, 6.361, 8.734], [8.726, 9.261, 10.766], [8.092, 10.269, 7.68], [0.619, 5.64, 5.739], [4.807, 7.693, 9.639], [3.835, 1.949, 5.113], [0.667, 4.243, 6.569], [4.625, 6.351, 7.458], [8.202, 0.136, 6.085], [4.425, 3.103, 7.355], [7.179, 9.641, 5.274], [0.771, 4.534, 8.168], [8.822, 2.155, 8.314], [4.677, 1.736, 8.193], [5.976, 4.057, 9.728], [8.435, 2.931, 6.947], [2.304, 9.387, 9.756], [8.301, 7.7, 10.334], [3.832, 6.813, 10.614], [3.705, 1.752, 11.166], [1.352, 7.004, 6.2], [7.817, 1.752, 5.962], [5.42, 7.312, 5.112], [9.778, 3.491, 6.247], [10.191, 9.275, 10.064], [3.579, 0.453, 5.756], [10.217, 6.234, 15.022], [2.006, 3.444, 6.137], [2.72, 9.541, 11.314], [9.753, 10.49, 5.605], [1.272, 7.04, 7.833], [3.352, 8.043, 11.725], [5.799, 8.831, 5.678], [3.949, 0.145, 11.593], [2.869, 7.014, 5.651], [2.246, 2.141, 11.843], [7.788, 0.97, 8.728], [6.238, 1.427, 8.517], [0.658, 9.84, 6.101], [8.486, 4.922, 9.875], [2.009, 0.063, 5.547], [0.108, 6.322, 10.077], [0.725, 9.852, 7.71], [7.959, 0.13, 10.145], [10.057, 1.918, 12.149], [3.978, 0.544, 7.334], [3.627, 3.347, 5.959], [9.079, 6.287, 10.602], [0.844, 1.052, 9.905], [5.976, 8.555, 7.271], [4.214, 4.76, 5.36], [7.401, 4.099, 7.47], [1.436, 10.223, 12.078], [8.648, 9.204, 12.361], [3.831, 1.812, 9.573], [0.3, 4.722, 14.894], [1.211, 5.926, 8.993], [0.846, 1.23, 11.554], [4.658, 5.643, 11.388], [0.864, 10.035, 9.291], [9.078, 5.943, 12.184], [4.566, 9.791, 5.195], [4.319, 6.324, 5.855], [0.613, 4.245, 13.398], [2.623, 6.052, 9.831], [6.885, 4.42, 22.356], [9.473, 2.667, 23.455], [4.222, 9.67, 23.448], [2.889, 2.557, 19.723], [9.475, 9.667, 23.452], [8.326, 0.921, 23.88], [5.476, 6.168, 21.872], [2.754, 6.169, 22.067], [1.639, 4.42, 22.359], [1.113, 5.98, 19.641], [2.065, 4.365, 20.304], [3.74, 9.586, 19.936], [9.472, 6.166, 23.454], [5.516, 4.423, 23.831], [7.454, 7.95, 20.361], [0.832, 6.154, 17.739], [0.266, 7.922, 23.821], [9.367, 8.205, 18.676], [6.431, 2.055, 16.562], [1.639, 7.921, 22.351], [1.801, 0.855, 20.281], [8.324, 4.42, 23.883], [9.723, 3.545, 15.435], [0.265, 4.416, 23.829], [2.702, 9.583, 18.28], [7.336, 10.363, 17.837], [2.256, 10.212, 16.34], [7.887, 3.943, 16.551], [3.486, 5.946, 18.295], [6.888, 7.915, 22.353], [3.005, 9.208, 14.838], [2.752, 2.672, 22.071], [1.732, 7.904, 20.21], [3.898, 5.057, 14.46], [6.388, 6.755, 18.385], [0.227, 2.662, 21.873], [5.722, 1.141, 18.465], [8.006, 6.166, 22.061], [5.408, 9.418, 18.957], [5.473, 2.678, 21.871], [6.889, 0.92, 22.353], [2.752, 9.671, 22.059], [7.917, 9.807, 19.636], [5.515, 0.922, 23.82], [5.701, 5.645, 14.819], [0.437, 2.299, 16.822], [8.326, 7.913, 23.88], [9.788, 5.051, 19.797], [8.001, 2.672, 22.066], [3.075, 7.924, 23.878], [6.953, 1.067, 20.166], [4.222, 2.672, 23.457], [4.229, 0.96, 19.888], [1.636, 0.92, 22.353], [9.47, 0.517, 19.821], [3.075, 0.918, 23.878], [9.079, 2.754, 17.794], [0.224, 9.671, 21.867], [5.516, 7.92, 23.824], [9.872, 7.346, 16.827], [5.238, 5.111, 18.562], [3.075, 4.423, 23.888], [4.224, 6.171, 23.457], [8.085, 6.223, 19.452], [5.475, 9.666, 21.864], [4.863, 7.307, 15.783], [8.242, 8.035, 15.839], [6.985, 4.592, 19.961], [0.231, 6.165, 21.874], [6.316, 7.163, 13.606], [0.266, 0.915, 23.827], [7.998, 9.667, 22.071], [6.81, 4.174, 12.242], [2.642, 6.5, 16.38], [4.684, 3.112, 18.805], [6.361, 8.544, 16.969], [4.318, 0.663, 16.887], [5.93, 4.738, 16.727], [1.622, 2.765, 18.261], [9.166, 2.728, 19.96], [4.799, 8.793, 13.894], [8.466, 7.499, 13.681], [4.575, 2.0, 14.529], [0.447, 0.378, 17.268], [0.604, 9.732, 19.207], [1.631, 4.438, 15.785], [8.896, 3.771, 12.823], [5.905, 10.189, 15.123], [1.799, 1.58, 15.446], [8.572, 5.624, 17.442], [2.793, 3.17, 14.136], [7.573, 4.673, 14.691]]}, "structure_after_r2SCAN": {"cell_angstrom": [10.5, 10.5, 29.0], "elements": "Si O Si O O Si Si O Si O O O O Si O Si O O O O Si O Si O O Si Si Si O O O O Si O O Si O O O Si O O O Si O Si O O O O O O O Si Si O O O O O O O Si Si Si O Si O O Si O O Hf Hf Hf Hf Hf O O O Hf Hf O Hf Hf O O O O O O Hf O O O O O O Hf Hf O Hf O O O O O O Hf O O O Hf O Hf O Hf Hf O O O O O Hf O Hf O O O O O Hf Hf O Hf Hf O O O O O O O O O Ho O Ho O O O Ho Ho Ho O O Ho O Gd O O O Gd O", "tags": "11110010100100000000010111100001010100101010001010110011000111111111001122212222211122112112121211111212111212122212112122121212122112212111212211111111111111111111", "positions_angstrom": [[7.179, 4.808, 8.926], [4.573, 3.049, 11.741], [5.686, 1.541, 15.459], [1.389, 8.759, 16.14], [0.617, 8.298, 5.604], [5.634, 7.336, 8.284], [5.555, 4.323, 11.338], [6.863, 6.361, 8.734], [8.772, 9.298, 10.739], [8.092, 10.269, 7.68], [0.619, 5.64, 5.739], [4.798, 7.715, 9.623], [3.835, 1.949, 5.113], [0.667, 4.243, 6.569], [4.625, 6.351, 7.458], [8.202, 0.136, 6.085], [4.425, 3.103, 7.355], [7.179, 9.641, 5.274], [0.771, 4.534, 8.168], [8.822, 2.155, 8.314], [4.677, 1.736, 8.193], [6.006, 4.074, 9.772], [8.435, 2.931, 6.947], [2.343, 9.489, 9.765], [8.284, 7.762, 10.293], [3.806, 6.869, 10.617], [3.725, 1.804, 11.151], [1.352, 7.004, 6.2], [7.817, 1.752, 5.962], [5.42, 7.312, 5.112], [9.778, 3.491, 6.247], [10.22, 9.28, 10.018], [3.579, 0.453, 5.756], [10.52, 6.543, 14.85], [2.006, 3.444, 6.137], [2.734, 9.602, 11.343], [9.753, 10.49, 5.605], [1.272, 7.04, 7.833], [3.33, 8.09, 11.697], [5.799, 8.831, 5.678], [3.986, 0.206, 11.607], [2.869, 7.014, 5.651], [2.264, 2.207, 11.772], [7.788, 0.97, 8.728], [6.238, 1.427, 8.517], [0.658, 9.84, 6.101], [8.486, 4.949, 9.887], [2.009, 0.063, 5.547], [0.085, 6.381, 10.008], [0.725, 9.852, 7.71], [7.976, 0.15, 10.138], [10.11, 2.057, 12.125], [3.978, 0.544, 7.334], [3.627, 3.347, 5.959], [9.075, 6.352, 10.555], [0.809, 1.101, 9.878], [5.976, 8.555, 7.271], [4.214, 4.76, 5.36], [7.401, 4.099, 7.47], [1.437, 10.305, 12.063], [8.786, 9.28, 12.328], [3.845, 1.834, 9.565], [0.54, 5.017, 14.668], [1.216, 5.929, 8.99], [0.862, 1.31, 11.527], [4.638, 5.7, 11.386], [0.888, 10.078, 9.285], [9.155, 6.045, 12.128], [4.566, 9.791, 5.195], [4.319, 6.324, 5.855], [0.855, 4.534, 13.177], [2.611, 6.072, 9.842], [7.304, 4.81, 22.074], [9.891, 3.057, 23.172], [4.641, 10.059, 23.165], [3.262, 2.932, 19.468], [9.893, 10.056, 23.17], [8.744, 1.31, 23.598], [5.894, 6.558, 21.589], [3.173, 6.559, 21.785], [2.057, 4.81, 22.076], [1.488, 6.375, 19.407], [2.434, 4.749, 20.027], [4.037, 9.988, 19.672], [9.89, 6.555, 23.172], [5.935, 4.812, 23.548], [7.84, 8.348, 20.083], [1.188, 6.574, 17.512], [0.684, 8.312, 23.538], [9.787, 8.597, 18.458], [6.797, 2.416, 16.368], [2.057, 8.31, 22.068], [2.208, 1.21, 20.02], [8.743, 4.81, 23.6], [9.913, 3.838, 15.148], [0.684, 4.805, 23.546], [3.008, 9.97, 18.007], [7.669, 10.675, 17.628], [2.539, 10.548, 16.098], [8.2, 4.347, 16.375], [3.825, 6.274, 18.043], [7.306, 8.305, 22.07], [3.37, 9.642, 14.582], [3.17, 3.062, 21.788], [2.144, 8.307, 19.951], [4.051, 5.441, 14.455], [6.736, 7.095, 18.189], [0.646, 3.052, 21.59], [6.078, 1.474, 18.246], [8.425, 6.556, 21.778], [5.674, 9.774, 18.675], [5.891, 3.068, 21.589], [7.307, 1.31, 22.07], [3.17, 10.06, 21.777], [8.344, 10.205, 19.398], [5.933, 1.311, 23.537], [5.916, 5.978, 14.657], [0.763, 2.669, 16.595], [8.744, 8.302, 23.598], [10.175, 5.443, 19.548], [8.42, 3.061, 21.784], [3.494, 8.313, 23.595], [7.335, 1.43, 19.91], [4.641, 3.061, 23.175], [4.598, 1.346, 19.637], [2.055, 1.309, 22.071], [9.865, 0.951, 19.57], [3.494, 1.308, 23.596], [9.442, 3.186, 17.572], [0.643, 10.061, 21.584], [5.934, 8.31, 23.541], [10.225, 7.747, 16.614], [5.569, 5.469, 18.374], [3.493, 4.813, 23.605], [4.642, 6.56, 23.174], [8.453, 6.598, 19.228], [5.893, 10.055, 21.582], [5.155, 7.668, 15.602], [8.526, 8.337, 15.705], [7.394, 4.944, 19.711], [0.65, 6.555, 21.591], [6.505, 7.417, 13.417], [0.684, 1.305, 23.544], [8.417, 10.057, 21.788], [6.757, 4.342, 12.357], [2.953, 6.765, 16.147], [5.032, 3.498, 18.579], [6.664, 8.859, 16.816], [4.659, 1.049, 16.683], [6.253, 5.089, 16.553], [1.97, 3.086, 18.026], [9.551, 3.134, 19.719], [5.167, 9.159, 13.744], [8.647, 7.59, 13.639], [4.923, 2.403, 14.362], [0.774, 0.753, 17.055], [0.967, 10.142, 18.984], [1.796, 4.652, 15.638], [8.988, 3.925, 12.824], [6.243, 10.568, 14.917], [2.084, 1.906, 15.206], [8.933, 6.004, 17.252], [3.055, 3.475, 13.923], [7.875, 5.192, 14.57]]}, "notes_on_the_results": {"known_limit": "Where our DFT code holds a lanthanide's 4f shell in the core, it uses pslibrary's PAW files with an added f projector. That projector was set by agreement with VASP, so a repeat in VASP isn't wholly independent. "}, "run_times": ["melt and quench of 2 cells with the learned potential PET-MAD, 64 runs (164 atoms): 2,476 to 5,236 s each on 4 vCPUs (AMD EPYC, Intel Xeon).", "r²SCAN relaxation in VASP, 128 runs (164 atoms): 1,748 to 6,874 s each on 16 vCPUs (AMD EPYC, Intel Xeon).", "HSE06 single point in VASP, 4 runs (164 atoms): 1,313 to 2,103 s each on 16 vCPUs (AMD EPYC, Intel Xeon)."]}